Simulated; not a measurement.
{"formula": "PtAl2Br4Cl4", "space_group": "C2/m", "property": "relaxed structure and formation energy", "method": {"name": "r²SCAN+rVV10", "program": "our DFT code", "known_error": "On crystals of molecules or chains in our tests, it missed measured formation enthalpies by 0.07 eV per atom and volumes by 3% on average. Its competing phases and elements may have used any of our builds. Put on one zero, their energies agreed within 0.13 meV per atom in nine of ten, but about one magnetic run in fifty ended in another state."}, "notes": ["The values with spin–orbit coupling rest on a further run, with no atom moved. All the others leave it out. In our tests on six compounds, our DFT code and VASP differed by 0.01 eV per atom on average in the coupling's effect on the formation energy.", "The hull is built from a list of measured and predicted phases of these elements, in the same method. Most of those were relaxed by a learned potential and then loosely by DFT, which in a few left the potential's cell as it was.", "In our tests the cohesive energies of 22 transition metals missed by 0.4 eV per atom on average, and a compound carries its elements' errors in proportion.", "The cohesive energy is relative to free atoms, and not to free molecules.", "A label such as Cl1 counts that element's sites, in the structure's order.", "The formation energy is relative to fcc Pt, fcc Al, solid Br₂ and Cl₂ molecules.", "Our list of phases has no other structure of this formula, so none was compared.", "In a crystal of molecules, the gap in r²SCAN+rVV10 was typically 35 to 45% narrower than by G₀W₀ in our tests.", "With spin–orbit coupling a gap in r²SCAN+rVV10 is usually too narrow, so it needn't be nearer the real one than the gap without."], "structure": {"cell": {"a": 12.171, "b": 7.357, "c": 7.081, "beta": 94.17}, "sites": [["Pt", "2a", 0, 0, 0], ["Al", "4i", 0.214, 0, 0.3329], ["Br", "8j", 0.1201, 0.2328, 0.151], ["Cl", "4i", 0.1655, 0, 0.6125], ["Cl", "4i", 0.384, 0, 0.3086]], "relaxed_in": "r²SCAN+rVV10", "before_relaxation": {"source": "a calculated one from the Open Quantum Materials Database", "space_group": "C2/m", "cell": {"a": 12.306, "b": 8.466, "c": 7.387, "beta": 96.05}, "sites": [["Pt", "2a", 0, 0, 0], ["Al", "4i", 0.2197, 0, 0.3264], ["Br", "8j", 0.1165, 0.2038, 0.1583], ["Cl", "4i", 0.1889, 0, 0.6021], ["Cl", "4i", 0.3842, 0, 0.2755]]}}, "values": {"formation_energy_eV_per_atom": -1.221, "energy_above_hull_meV_per_atom": 61, "cohesive_energy_eV_per_atom": 3.47, "band_gap_eV": 2.14, "gap_is_direct": false, "least_direct_gap_eV": 2.16, "density_g_per_cm3": 3.73, "volume_Å3_per_atom": 28.74, "magnetic_order": "none", "formation_energy_with_spin_orbit_eV_per_atom": -1.211, "band_gap_with_spin_orbit_eV": 1.93, "least_direct_gap_with_spin_orbit_eV": 1.95, "dimensions_of_bonding": 0, "is_polar": false, "nearest_neighbours_Å": {"Al–Cl": 2.09, "Al–Br": 2.38, "Pt–Br": 2.45}, "neighbours": {"Pt": "4 Br at 2.45 Å [PtBr₄ square]", "Al": "2 Cl at 2.09 and 2.11 Å (115° apart) and 2 Br at 2.38 Å [AlCl₂Br₂ tetrahedron, angles 92 to 115°]", "Br": "1 Al at 2.38 Å and 1 Pt at 2.45 Å (Al–Br–Pt 89°)", "Cl1": "1 Al at 2.11 Å", "Cl2": "1 Al at 2.09 Å"}, "shortest_distances_of_other_pairs_Å": {"Pt–Al": 3.38}, "lowest_mixture_of_other_formulas": [{"formula": "AlCl3", "space_group": "C2/m", "share_of_atoms": 0.485, "formation_energy_eV_per_atom": -1.856, "structure_is_from": "the Materials Project"}, {"formula": "AlBr3", "space_group": "C2/m", "share_of_atoms": 0.242, "formation_energy_eV_per_atom": -1.246, "structure_is_by_analogy": true}, {"formula": "PtBr3", "space_group": "R-3", "share_of_atoms": 0.182, "formation_energy_eV_per_atom": -0.322, "structure_is_from": "the Materials Project"}, {"formula": "PtBr", "space_group": "R-3m", "share_of_atoms": 0.091, "formation_energy_eV_per_atom": -0.238, "structure_is_from": "Alexandria"}], "energy_above_that_mixture_meV_per_atom": 61}, "notes_on_the_results": {"notes": ["DFT reaches this structure both by itself and after a learned potential has taken the relaxation's first steps. No distortion of lower symmetry was looked for, except any that an order of spins or orbitals brings, so the crystal may be unstable against one.", "Through its 4 Br, Pt shares edges with 2 Al. Through its 2 Br and 2 Cl, Al shares an edge with 1 Pt.", "The strongest bonds, judged by their lengths, form separate PtAl₂Br₄Cl₄ groups, and the shortest contact between those is Pt–Cl at 3.52 Å.", "The AlBr₃ in the mixture lies 26 meV per atom below a measured form, which is in space group P2_1/c (COD 1557154).", "No moments survive from a start with parallel spins.", "The band gap is indirect, from the zone-boundary point k = (1, 0, 0) to the zone-boundary point k = (0.5, 0.5, 0). The least direct gap lies at the zone-boundary point k = (0.5, 0.5, 0). Here k is in the reciprocal axes of the conventional cell."]}, "run_times": {"relaxation_and_ground_state": ["The learned potential PET-MAD, first guess at the structure, which DFT may not use (11 atoms): 12 s on 4 vCPUs (AMD EPYC).", "Our DFT code, r²SCAN+rVV10 single point, 3 runs (11 atoms): from 7 s (24 k-points) to 12 s (24 k-points, spin-polarised) on 4 vCPUs (Intel Xeon), summing to 31 s.", "Our DFT code, r²SCAN+rVV10 relaxation, 4 runs (11 atoms): from 6 s (135 k-points, 2 steps) to 18 s (30 k-points, 8 steps) on 16 vCPUs (Intel Xeon), summing to 45 s.", "Our DFT code, r²SCAN+rVV10 relaxation (11 atoms, 18 k-points, 7 steps): 42 s on 4 vCPUs (Intel Xeon).", "Our DFT code, r²SCAN+rVV10 single point with band energies, 2 runs (11 atoms, 30 k-points): 10 s (bands at 76 k-points) and 18 s (bands at 73 k-points) on 16 vCPUs (Intel Xeon).", "Our DFT code, r²SCAN+rVV10+SOC single point with band energies, 2 runs (11 atoms, 24 k-points): 10 s (bands at 9 k-points) and 15 s (with a search for the band edges over many further k-points) on 16 vCPUs (Intel Xeon).", "Together these used 32 vCPU-minutes."]}}